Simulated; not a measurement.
{"formula": "YSiB", "space_group": "P-6m2", "property": "relaxed structure and formation energy", "method": {"name": "r²SCAN", "program": "dft", "known_error": "On alloys and other crystals with few anions or none in our tests, it missed measured formation enthalpies by 0.05 eV per atom and volumes by 1.5% on average. Its competing phases and elements may have used any of our builds. Put on one zero, their energies agreed within 0.13 meV per atom in nine of ten, but about one magnetic run in fifty ended in another state."}, "notes": ["A learned potential took the relaxation's first steps, and DFT finished it. No distortion of lower symmetry was looked for, except any that an order of spins or orbitals brings, so the crystal may be unstable against one.", "The hull is built from a list of measured and predicted phases of these elements, in the same method. Most of those were relaxed by a learned potential and then loosely by DFT, which in a few left the potential's cell as it was.", "In our tests the cohesive energies of 22 transition metals missed by 0.4 eV per atom on average, and a compound carries its elements' errors in proportion.", "The states at the Fermi level are averaged over about 0.1 eV.", "Our list of phases has no other structure of this formula, so none was compared."], "structure": {"cell": {"a": 3.555, "c": 4.136}, "sites": [["Y", "1a", 0, 0, 0], ["Si", "1d", "1/3", "2/3", 0.5], ["B", "1f", "2/3", "1/3", 0.5]], "relaxed_in": "r²SCAN", "before_relaxation": {"source": "a calculated one, made by putting other elements into a structure from the Materials Project or the Crystallography Open Database and relaxing it with the learned potential PET-OMat", "space_group": "P-6m2", "cell": {"a": 3.553, "c": 4.114}, "sites": [["Y", "1a", 0, 0, 0], ["Si", "1d", "1/3", "2/3", 0.5], ["B", "1f", "2/3", "1/3", 0.5]]}}, "values": {"formation_energy_eV_per_atom": -0.714, "energy_above_hull_meV_per_atom": 27, "cohesive_energy_eV_per_atom": 5.71, "band_gap_eV": 0.0, "states_at_fermi_level_per_eV_per_atom": 0.16, "unenhanced_sommerfeld_coefficient_mJ_per_K2_per_mol_of_atoms": 0.38, "density_g_per_cm3": 4.69, "volume_Å3_per_atom": 15.08, "magnetic_order": "none", "dimensions_of_bonding": 3, "is_polar": false, "nearest_neighbours_Å": {"Si–B": 2.05, "Y–Si": 2.91}, "neighbours": {"Y": "6 Si at 2.91 Å, 6 B at 2.91 Å and 6 Y at 3.55 Å [YB₆ trigonal prism]", "Si": "3 B at 2.05 Å and 6 Y at 2.91 Å [SiB₃ trigonal plane]", "B": "3 Si at 2.05 Å and 6 Y at 2.91 Å [BSi₃Y₆ tricapped trigonal prism]"}, "shortest_distances_of_other_pairs_Å": {"Si–Si": 3.55}, "lowest_mixture_of_other_formulas": [{"formula": "YB4", "space_group": "P4/mbm", "share_of_atoms": 0.417, "formation_energy_eV_per_atom": -0.66, "structure_is_from": "the Materials Project"}, {"formula": "Y3Si5", "space_group": "P-62c", "share_of_atoms": 0.333, "formation_energy_eV_per_atom": -0.725, "structure_is_from": "our own calculations"}, {"formula": "YSi", "space_group": "Cmcm", "share_of_atoms": 0.25, "formation_energy_eV_per_atom": -0.9, "structure_is_from": "the Materials Project"}], "energy_above_that_mixture_meV_per_atom": 27}, "notes_on_the_results": {"notes": ["The formation energy is relative to hcp Y (ferromagnetic in r²SCAN, unlike the real metal; the moments lower that metal by about 40 meV per Y atom), diamond Si and α-rhombohedral B.", "The relaxed crystal is itself among the listed phases, one from Alexandria.", "No lower state came from starting with parallel spins.", "Its electrons could fill whole bands, but these overlap the next by at least 1.43 eV."]}, "run_times": {"relaxation_and_ground_state": ["The learned potential PET-MAD, first guess at the structure, which DFT may not use (3 atoms): 18 s on 4 vCPUs (AMD EPYC).", "r²SCAN single point, 4 runs (3 atoms): from 5 s (294 k-points, spin-polarised) to 7 s (900 k-points, spin-polarised, light settings) on 4 vCPUs (AMD EPYC), summing to 23 s.", "r²SCAN relaxation (3 atoms, 1,089 k-points, 4 steps): 7 s on 4 vCPUs (AMD EPYC).", "r²SCAN relaxation (3 atoms, 5,776 k-points, 4 steps): 8 s on 16 vCPUs (AMD EPYC).", "r²SCAN single point with band energies (3 atoms, 1,210 k-points, bands at 380 k-points): 9 s on 4 vCPUs (AMD EPYC).", "Together these used 5.9 vCPU-minutes."]}}